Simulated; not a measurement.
{"fragment": "TiCpCl3", "formula": "TiC5H5Cl3", "covered_by": "N(CH3)2*, 5 in the cell, or 3.7 a nm²", "abbreviations": {"Cp": "cyclopentadienyl, C5H5"}, "face": "C54-TiSi₂(111)", "about": "Part of a network of reactions for the thermal atomic layer deposition of TiSi2 on itself. The slab was cut from the crystal at rev-vdW-DF2's lattice (a = 4.805, b = 8.267, c = 8.541 Å), and is 6.9 Å thick, with its lowest 42% of atoms held and Si outermost. In rev-vdW-DF2 it had the lowest surface energy of 26 endings of 9 low-index faces that aren't polar, each in its smallest cell, at chemical potentials midway between those of the film's equilibria with its two neighbouring solids. In rev-vdW-DF2's tests of this slab with Cl, CO and an adatom, a finer k-mesh than the energies' moved an energy of adsorption by up to 0.01 eV (1.1%), a wider cell (where the site was the same) by 0.006 eV (0.5%), and more held layers by 0.04 eV (3.5%), where the percentages are of those energies' mean size. The film is taken to be this form of the crystal, though it may grow in another, or be amorphous.", "method": "Plane-wave PAW DFT in our DFT code. rev-vdW-DF2 made the structures and vibrations, from starts that learned potentials proposed, and r²SCAN+rVV10, optB88-vdW and RPBE are single points on those structures. optB88-vdW is close kin to rev-vdW-DF2, so their agreement shows little. RPBE has no dispersion, so it binds large fragments too weakly, to the slab and to each other. A star marks what is adsorbed. Energies are electronic, with no zero-point energy unless they say so. PET-MAD ran with D3 dispersion. The slab is Ti24Si48, with its lowest 30 atoms held, in a cell of 1.36 nm² by 27.5 Å, with a dipole correction. Its k-mesh is 2×2 shifted for structures and 3×3 for energies, which are extrapolated from a Gaussian smearing of 0.2 eV. Each energy had a search for lower electronic states. rev-vdW-DF2's also tested for a magnet, and the other methods have spin only where it found one. In a bond or a structure the slab's atoms are marked (s) and the layer's (l), and z is from the slab's highest atom under the layer alone. Atoms count as bonded within 1.22 times the sum of their covalent radii plus 0.1 Å, and hollows of different stacking aren't told apart. Wavenumbers are with the slab held still, so by the reduced mass the stretch of a bond to one of its atoms is too low, by up to about half where that atom is much the lighter. The layer is held still too, so the stretch of a heavy atom's bond to one of its light atoms can be several times too low. The layer's copies are spectators, and whatever the equation names is added to them. Every structure has that same count, which stay whole on the slab but are arranged anew, and its energy is taken against the layer alone, as its own search arranged it, which needn't be the lowest way. What is added can squeeze the spectators into the rest of a small cell, which can cost more than on a wide face at this coverage. Only a metal atom that is added, bare or in a complex, may bond to spectators, and not if one of its ligands is their like. Any other bond to one counts as another species, and so as another step. Whether such a layer would form, or last at a process's temperature, isn't tested here.", "the_layer_alone_in_rev-vdW-DF2": {"copies_by_their_bonds": {"N to 1 Si and 1 Ti": 3, "N to 1 Si": 2}}, "known_errors": ["Against 9 binding energies of H, O and small molecules on Ru, Rh and Ir, derived from measurements, the mean absolute error was 0.33 eV (29% of the mean size) in rev-vdW-DF2, 0.49 (43%) in r²SCAN+rVV10, 0.33 (29%) in optB88-vdW and 0.29 (25%) in RPBE. In rev-vdW-DF2, all of them were too strong. RPBE's error is mostly that of NH₃ and two alkanes, which it binds too weakly or not at all. In rev-vdW-DF2, 7 differences between them of over 0.2 eV (0.61 on average) were 25% off, and 100% had the right sign. So rev-vdW-DF2 missed our pass mark (0.2 eV and 25%, with differences under 50% off and 85% right in sign). Trends between faces are barely tested. No measured case had a halogen, a precursor or a large ligand, or was on Mo or a compound.", "In all 26 whole reactions that were checked against tabulated enthalpies (of metal halides, carbonyls and RuO₄), all four methods put the way from the gaseous precursor to the film too far uphill, by a mean 1.6 to 1.9 eV a molecule (47% to 57% of the mean size). Their spread doesn't show this error, and how it's shared among the steps is unknown.", "That check is of clean faces. Among spectators only two values were checked, water's binding among O on Ru and CO's barrier to burning among O on Rh (with 0.44 of a layer, against the measured 0.5), and the mean absolute error was 0.18 eV (20% of the mean size) in rev-vdW-DF2, 0.33 (37%) in r²SCAN+rVV10, 0.18 (21%) in optB88-vdW and 0.27 (30%) in RPBE. These are too few for a pass.", "A lower arrangement may exist. A fragment that is no step's reactant has seldom had such a start.", "Of 161 random states and tops on covered faces, a search twice as long from another seed found one lower by over 0.1 eV for 29 (18%), by 1.12 eV at most, and only a higher one for 25. It found one for 1 of the 2 that had none.", "In 14 random cases with no spin in the narrower cells, VASP's r²SCAN+rVV10 gave the saddles' heights over their two ends within 0.008 eV of this program's on average (1.0% of their mean size), and 0.04 eV at worst."], "search": "The learned potential PET-MAD relaxed 56 starts, and then 32 changes to the lowest. The starts brought the free molecule down onto the layer or into a hole in it, or took its poses from the clean face, so a lower form may lie behind a barrier. Some were set aside, as one of the slab's atoms left its site (2 starts). Another learned potential relaxed the lowest again. DFT relaxed 5 of the proposed structures.", "reaction": "TiCpCl3(g) → TiCpCl3*", "its_energy_eV": {"covered": {"rev-vdW-DF2": -0.63, "r²SCAN+rVV10": -0.7, "optB88-vdW": -0.85, "RPBE": 0.15, "range": "1.00 eV, 172% of their mean size (0.22 eV without RPBE)", "signs": "differ, but only by RPBE's"}, "clean": {"rev-vdW-DF2": -0.59, "r²SCAN+rVV10": -0.59, "optB88-vdW": -0.72, "RPBE": 0.36}}, "rise_from_the_clean_face_eV": {"rev-vdW-DF2": -0.04, "r²SCAN+rVV10": -0.11, "optB88-vdW": -0.14, "RPBE": -0.21, "range": "0.17 eV, 136% of their mean size (0.10 eV without RPBE)", "signs": "agree"}, "in_rev-vdW-DF2": {"bonded": "it lies clear of the slab", "bonded_on_the_clean_face": "no bond to the slab", "bonds_to_the_slab_Å": "none, and the nearest contact is 3.58 Å", "own_bonds_Å": {"Ti1–C2": 2.37, "Ti1–C4": 2.39, "C2–C4": 1.42, "Ti1–C6": 2.37, "C4–C6": 1.42, "Ti1–C8": 2.35, "C6–C8": 1.42, "Ti1–C10": 2.35, "C2–C10": 1.42, "C8–C10": 1.42, "Ti1–Cl12": 2.27, "Ti1–Cl13": 2.26, "Ti1–Cl14": 2.27}, "bader_charge_e": -0.32, "bader_charges_e": {"Ti1": 1.79, "C2": -0.14, "C4": -0.12, "C6": -0.14, "C8": -0.13, "C10": -0.13, "Cl12": -0.6, "Cl13": -0.59, "Cl14": -0.59}, "work_function_eV": {"the_layer_alone": 3.29, "with_it": 3.58}, "moment_of_the_cell_μB": 0.33, "wavenumbers_cm-1": "22 31 33 40 41 43 53 99 111 124 133 154 255 271 293 369 392 411 593 594 796 798 815 828 831 893 900 1008 1013 1058 1059 1128 1254 1361 1362 1428 1432 3137 3139 3152 3158 3165", "to_the_nearest_spectators_Å": ["Cl12–H(l) 2.79", "Cl14–H(l) 2.80", "Cl14–H(l) 2.89"], "structure_Å": "Ti1 0.00 0.00 5.18; C2 1.44 1.53 6.29; H3 1.57 2.51 5.86; C4 2.21 0.37 6.00; H5 3.05 0.32 5.31; C6 1.65 -0.72 6.71; H7 1.98 -1.75 6.66; C8 0.54 -0.24 7.46; H9 -0.12 -0.84 8.08; C10 0.41 1.15 7.20; H11 -0.38 1.80 7.58; Cl12 -1.51 1.62 4.68; Cl13 -1.25 -1.87 5.35; Cl14 1.06 -0.32 3.20; H(l) 0.06 2.83 2.71; H(l) -0.13 -2.78 2.56; H(l) -1.58 0.00 2.06"}, "run_times": ["a search for a fragment's layers with the learned potential PET-MAD (180 atoms): 5,243 s on 16 vCPUs (AMD EPYC).", "anneals by molecular dynamics, and relaxations with a learned potential, and not DFT (117 atoms): 127 s on one shared H100.", "relaxations with a learned potential, and not DFT, 2 runs (117 to 131 atoms): 2 s each on one shared H100.", "rev-vdW-DF2 relaxation of a slab in our DFT code, 9 runs (117 to 131 atoms): 136 to 2,640 s each on 16 vCPUs (AMD EPYC, Intel Xeon).", "rev-vdW-DF2 single point on a slab in our DFT code, with a search for lower electronic states, 3 runs (117 atoms): 24 to 427 s each on 16 vCPUs (AMD EPYC, Intel Xeon).", "a search for a fragment's poses with the learned potential PET-MAD (86 atoms): 881 s on 16 vCPUs (AMD EPYC).", "a search for a fragment's poses among spectators with the learned potential PET-MAD (131 atoms): 425 s on 16 vCPUs (Intel Xeon).", "r²SCAN+rVV10 single point on a slab in our DFT code, with a search for lower electronic states (117 atoms): 289 s on 16 vCPUs (Intel Xeon).", "optB88-vdW single point on a slab in our DFT code, with a search for lower electronic states (117 atoms): 151 s on 16 vCPUs (Intel Xeon).", "RPBE single point on a slab in our DFT code, with a search for lower electronic states (117 atoms): 59 s on 16 vCPUs (Intel Xeon).", "rev-vdW-DF2 single point on a slab in our DFT code, with a search for lower electronic states (131 atoms): 542 s on 32 vCPUs (Intel Xeon).", "rev-vdW-DF2 force constants of an adsorbate by finite differences in our DFT code, 3 runs (131 atoms): 597 to 2,749 s each on 16 vCPUs (AMD EPYC, Intel Xeon).", "r²SCAN+rVV10 single point on a slab in our DFT code, with a search for lower electronic states (131 atoms): 332 s on 32 vCPUs (Intel Xeon).", "optB88-vdW single point on a slab in our DFT code, with a search for lower electronic states (131 atoms): 163 s on 32 vCPUs (AMD EPYC).", "RPBE single point on a slab in our DFT code, with a search for lower electronic states (131 atoms): 154 s on 32 vCPUs (Intel Xeon)."]}